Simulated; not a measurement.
{"formula": "MgPtIn4", "space_group": "Cmcm", "property": "optical response and colour of a metal", "method": {"name": "r²SCAN", "program": "dft", "known_error": "In our tests on 21 metals, its reflectance near 633 nm missed the measured one by 4 percentage points in the median, but by 19 to 28 in copper, TiN and AuAl₂, and in an earlier test by 38 in VN."}, "notes": ["The spectrum is that of independent particles, without local fields or spin–orbit coupling. The free electrons' damping isn't calculated, but taken as 0.1 eV. The transitions between bands are smeared by 0.1 eV, and their lifetimes, which would smooth peaks and dips, are left out.", "A reflectance is a flat surface's at normal incidence, and the colour is that of its mirror reflection in daylight. They and ε are means over polarisations. The film is free-standing and has that mean ε, and the sunlight is AM1.5G. The sphere is far smaller than the wavelength, and a value for a range is a mean over photon energy.", "The lowest plasmon is taken as the first energy at which ε₁ rises through zero with an ε₂ under 2, or under 5 if that zero is sharp. The strongest peak of energy loss can lie far higher. Over 8 eV ε₁ often grazes zero, so the plasmon can be many eV wide, and another zero could have counted. Its energy hasn't been tested against measurement."], "caution": "The crystal's structure or ground state is in some doubt; see the notes after the results.", "values": {"unscreened_plasma_energy_of_free_electrons_eV": 4.9, "least_unscreened_plasma_energy_over_polarisations_eV": 4.04, "polarisation_of_plasmon_and_onset": "along a", "lowest_plasmon_eV": 12.26, "interband_onset_eV": null, "reflectance_percent": {"450 nm": 73, "550 nm": 73, "633 nm": 71, "650 nm": 71}, "permittivity_at_633_nm": {"ε1": -16, "ε2": 32}, "interband_ε2": {"0.5 eV": 90, "0.75 eV": 76, "1 eV": 53, "1.25 eV": 45, "1.5 eV": 39, "2 eV": 31, "3 eV": 11, "5 eV": 4.3}, "plasmonic_quality_−ε1/ε2_at_633_nm": 0.51, "colour_CIELAB": {"L*": 88, "a*": -1, "b*": -1, "C*": 1}, "sunlight_absorbed_by_an_opaque_piece_percent": 27, "daylight_through_a_10_nm_film_percent": 14, "width_of_hyperbolic_range_eV": 0.0, "absorption_of_a_small_sphere_in_water_um2_per_um3": {"400 to 700 nm": 10, "700 to 1350 nm": 3.0}, "mean_interband_ε2_from_800_to_2500_nm": 59}, "structure": {"cell": {"a": 4.139, "b": 15.484, "c": 8.514}, "sites": [["Mg", "4c", 0, 0.3608, 0.25], ["Pt", "4c", 0, 0.7417, 0.25], ["In", "4a", 0, 0, 0], ["In", "4c", 0, 0.5603, 0.25], ["In", "8f", 0, 0.1839, 0.0503]], "relaxed_in": "r²SCAN", "starting_structure": "a guess, made by putting other elements into another crystal's structure, and relaxing or resizing it with learned potentials"}, "ground_state": {"method": "r²SCAN", "program": "dft", "energy_above_hull_meV_per_atom": 38, "magnetic_order": "none"}, "notes_on_the_results": {"notes": ["The free electrons' plasma energy is 4.90 eV (5.8 along a, 4.0 along b and 4.7 along c). The plasmon is given for light polarised along a, where the crystal conducts best. With the transitions between bands, the lowest plasmon lies at 12.26 eV, where that polarisation's ε₁ rises through zero and ε₂, with the free electrons' part, is 0.61.", "For light polarised along a, the ε₂ of the transitions between bands is already over 1 at 0.3 eV, the lowest energy that is looked at, so no onset is given. A clear window, in which it stays under 1 just above the plasmon, is looked for only where the plasmon lies under 5 eV.", "At 633 nm, depending on the polarisation, it reflects 69% along a, 72% along b and 72% along c, a contrast of 3 points.", "The absorption of a small sphere of it in water has no strong, clear peak between 0.5 and 5 eV, but rises to 116 μm² per μm³ by 5 eV. The sphere's plasmon needs ε₁ near −3.5 and a small ε₂.", "From 1.08 eV to 1.66 eV, ε₁ is negative for one polarisation and positive for another. But to count as hyperbolic it has to be larger in size than ε₂ in both, and no such range is 0.05 eV wide. Within that stretch it comes nearest at 1.52 eV, where ε is −17 + 31i along a, 4.6 + 46i along b and −21 + 40i along c.", "The remaining notes are on the crystal's structure and ground state.", "Another structure of this formula, one from Alexandria in space group I4/mcm, lies 28 meV per atom below the crystal."]}, "run_times": {"this_property": ["r²SCAN single point with independent-particle optics (12 atoms, 270 k-points, 169 bands, k·p interpolation between the k-points): 6.4 min on 4 vCPUs (Intel Xeon)."]}}